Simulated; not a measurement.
{"formula": "Li3AuO3", "space_group": "P4_2/mnm", "property": "Seebeck coefficient against doping and temperature", "of": {"carriers": "holes"}, "method": {"name": "Boltzmann equation at a constant relaxation time, on HSE06's bands with spin–orbit coupling, as our own script fitted them to its levels and r²SCAN's", "program": "The DFT code and BoltzTraP2 26.3.1", "known_error": "In our only tests with gaps over 1 eV in r²SCAN, on three oxides and TiCoSb, whose gaps reach 2.2 eV, it fell short of all 14 measured coefficients, typically by a third. Our checks add no k-points between the lines that a note describes, so a value can occasionally be off by several times what they show, above all where many bands cross near an edge, as in a supercell."}, "notes": ["Each mass is that of one parabolic band with as many holes and the same conductivity or Seebeck coefficient.", "The values without an axis are for grains of all orientations side by side.", "While one sign of carrier conducts, the coefficient depends on how the relaxation time changes with energy, and not on its length. The second set of values has scattering in proportion to the density of states, which in doped crystals missed measurements by more, nearly always falling short, and sometimes had the wrong sign.", "The highest power factor is sought among the dopings of 10¹⁷ to 10²¹ per cm³ that give the coefficient the carriers' own sign, and leave the Fermi level within 0.5 eV of the gap.", "Doping only moves the Fermi level in the static crystal's bands, which is crude at 10²¹ per cm³. Phonon drag and polarons are left out, and whether the crystal can be so doped or so heated isn't calculated.", "The remaining notes are on the crystal's structure and ground state.", "In our tests on compounds of Rh, Ir, Pd, Pt or Au with oxygen or a halogen, the gap in r²SCAN was typically 30 to 50% narrower than HSE06's, which may itself be too wide."], "structure": {"cell": {"a": 9.11, "c": 3.56}, "sites": [["Li", "4f", 0.1674, 0.1674, 0], ["Li", "8i", 0.1411, 0.5917, 0], ["Au", "4f", 0.3819, 0.3819, 0], ["O", "4g", 0.3931, 0.6069, 0], ["O", "8i", 0.1636, 0.381, 0]], "relaxed_in": "r²SCAN", "starting_structure": "a measured one from the Crystallography Open Database"}, "values": {"net_doping_per_cm3": [1e+18, 1e+19, 1e+20, 1e+21], "seebeck_coefficient_microvolt_per_K": {"300 K": [638, 440, 245, 70], "600 K": [720, 522, 324, 135], "900 K": [774, 575, 378, 184]}, "seebeck_coefficient_with_scattering_by_density_of_states_microvolt_per_K": {"300 K": [595, 397, 202, 21], "600 K": [673, 475, 277, 82], "900 K": [726, 528, 329, 132]}, "seebeck_coefficient_by_axis_microvolt_per_K": {"a": {"300 K": [637, 439, 244, 70], "600 K": [719, 521, 323, 134], "900 K": [772, 574, 376, 182]}, "c": {"300 K": [658, 460, 262, 71], "600 K": [731, 533, 335, 145], "900 K": [796, 598, 400, 211]}}, "conductivity_over_relaxation_time_1e18_per_ohm_m_s": {"300 K": [0.012, 0.12, 1.1, 8.1], "600 K": [0.0065, 0.065, 0.63, 4.8], "900 K": [0.0037, 0.037, 0.36, 3.0]}, "conductivity_over_relaxation_time_by_axis_1e18_per_ohm_m_s": {"a": {"300 K": [0.017, 0.17, 1.6, 11], "600 K": [0.0092, 0.092, 0.89, 6.8], "900 K": [0.0052, 0.052, 0.51, 4.3]}, "c": {"300 K": [0.0018, 0.018, 0.19, 1.5], "600 K": [0.0011, 0.011, 0.11, 0.88], "900 K": [0.00071, 0.007, 0.069, 0.6]}}, "fermi_level_below_the_valence_band_top_eV": {"300 K": [-0.13, -0.07, -0.01, 0.08], "600 K": [-0.34, -0.22, -0.1, 0.04], "900 K": [-0.57, -0.39, -0.21, -0.02]}, "conductivity_mass_in_electron_masses": {"300 K": [2.4, 2.4, 2.5, 3.5], "600 K": [4.3, 4.3, 4.5, 5.9], "900 K": [7.6, 7.6, 7.8, 9.3]}, "seebeck_mass_in_electron_masses": {"300 K": [3.1, 3.1, 3.0, 2.4], "600 K": [2.9, 2.9, 2.9, 2.6], "900 K": [2.9, 2.9, 2.9, 2.8]}, "highest_power_factor_over_relaxation_time_1e10_W_per_m_K2_s": {"300 K": 7.9, "600 K": 10, "900 K": 10}, "doping_at_that_power_factor_per_cm3": {"300 K": 3e+20, "600 K": 5e+20, "900 K": 9e+20}, "seebeck_coefficient_at_that_power_factor_microvolt_per_K": {"300 K": 171, "600 K": 193, "900 K": 197}, "gap_of_these_bands_eV": 3.65}, "ground_state": {"method": "r²SCAN", "program": "dft", "energy_above_hull_meV_per_atom": 0, "magnetic_order": "none"}, "notes_on_the_results": {"notes": ["The bands are r²SCAN's, corrected by a fit to HSE06's own levels at 36 k-points. Near the edges the fit misses a point that is left out of it by about 3 meV, on average.", "The bands have a gap of 3.65 eV, against a gap of 2.35 eV in r²SCAN with spin–orbit coupling.", "Within 0.3 eV of their top, the valence bands have maxima at Γ (one valley), at X (2 valleys, 0.19 eV lower) and at Z (one valley, shared by 2 bands, 0.25 eV lower). Valleys with a barrier of under 15 meV between them count as one. Where two bands cross, the interpolation can make the crossing look like a valley.", "The sums count the calculated bands' states within 1.2 eV of the band edges, with BoltzTraP2's limit on the Fermi function's argument (fd._FD_XMAX) set to 60. For the second set, our script finds the mean squared velocity at each energy in bins of 0.005 meV, on up to eight randomly shifted k-meshes.", "BoltzTraP2 interpolated the bands from 198 k-points that symmetry leaves distinct, and misses further points near the edges by about 1 meV. The crystal's lattice planes lie up to 9.1 Å apart, so each k-point near a band edge was put on a line of 12 across the zone, at right angles to those planes. As a check, the sums were repeated with lines of half as many, with other random shifts. That changes the given tables of Seebeck coefficients and conductivities by 4% or less, with a coefficient's size taken as at least 86 μV/K and at most 500."]}, "run_times": {"this_property": ["r²SCAN+SOC single point with band energies, 4 runs (28 atoms, 32 k-points): from 6 s (bands at 4 k-points) to 44 s (bands at 24 k-points) on 16 vCPUs, summing to 91 s.", "Gaussian-process model of a hybrid's correction to the bands, 3 runs: 1 to 2 s each on 4 vCPUs (AMD EPYC), summing to 4 s.", "HSE06+SOC single point with band energies, 3 runs (28 atoms, 12 k-points, light settings): from 67 s (bands at 9 k-points) to 94 s (bands at 12 k-points) on 32 vCPUs (Intel Xeon), summing to 4.1 min.", "r²SCAN+SOC single point with band energies, 2 runs (28 atoms, 32 k-points, bands at 74 k-points): 53 to 97 s each on 16 vCPUs (Intel Xeon).", "BoltzTraP2, band interpolation and Boltzmann transport, 2 runs (28 atoms, 18 bands): 23 s (94 irreducible k-points) and 25 s (198 irreducible k-points) on 4 vCPUs (AMD EPYC).", "BoltzTraP2, band interpolation and search for valleys (28 atoms, 18 bands, 56 irreducible k-points): 4 s on 4 vCPUs (AMD EPYC).", "Together these used 3.3 vCPU-hours."]}}